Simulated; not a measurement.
{"formula": "SrBi2Ta2O9", "space_group": "Aea2", "property": "electric field gradients and quadrupole couplings", "method": {"name": "r²SCAN", "program": "dft", "known_error": "In our tests on 74 crystals, 83 quadrupole couplings of various elements lay typically 10% from the measured ones, and within 25% four times in five, though small ones can be far off."}, "notes": ["The gradients are for atoms at rest. Vzz is the tensor's principal value of largest size. A coupling is the size of eQVzz/h, for the isotope's tabulated quadrupole moment Q (Stone, IAEA, INDC(NDS)-0833, 2021, and for Bi arXiv:2503.19488). A site's number counts its element's sites in the structure's order. The gradients are calculated with harder PAW data than usual, which can change the gradients at elements other than Bi by about a tenth.", "Spin–orbit coupling is left out, which can move the gradients at and beside Bi and Ta. In our tests it moved some heavy elements' by next to nothing, and Bi's in Bi₂Se₃ by over half."], "caution": "Some of these results are doubtful; see the notes after them.", "values": {"sites": {"Sr": {"Vzz_1e21_V_per_m2": -0.48, "asymmetry": 0.72, "isotope": "87Sr", "quadrupole_coupling_size_MHz": 3.51, "highest_NQR_line_MHz": 0.559}, "Bi": {"Vzz_1e21_V_per_m2": -52.9, "asymmetry": 0.28, "Vzz_axis": "at 36° to its shortest bond (to O)", "isotope": "209Bi", "quadrupole_coupling_size_MHz": 539, "highest_NQR_line_MHz": 89.3}, "Ta": {"Vzz_1e21_V_per_m2": -10.7, "asymmetry": 0.4, "isotope": "181Ta", "quadrupole_coupling_size_MHz": 817, "highest_NQR_line_MHz": 172}, "O1": {"Vzz_1e21_V_per_m2": 2.69, "asymmetry": 0.07, "isotope": "17O", "quadrupole_coupling_size_MHz": 1.67, "highest_NQR_line_MHz": 0.5}, "O2": {"Vzz_1e21_V_per_m2": -2.92, "asymmetry": 0.93, "isotope": "17O", "quadrupole_coupling_size_MHz": 1.81, "highest_NQR_line_MHz": 0.484}, "O3": {"Vzz_1e21_V_per_m2": 2.11, "asymmetry": 0.43, "isotope": "17O", "quadrupole_coupling_size_MHz": 1.31, "highest_NQR_line_MHz": 0.379}, "O4": {"Vzz_1e21_V_per_m2": 2.21, "asymmetry": 0.74, "isotope": "17O", "quadrupole_coupling_size_MHz": 1.37, "highest_NQR_line_MHz": 0.378}, "O5": {"Vzz_1e21_V_per_m2": 4.8, "asymmetry": 0.88, "isotope": "17O", "quadrupole_coupling_size_MHz": 2.97, "highest_NQR_line_MHz": 0.802}}}, "structure": {"cell": {"a": 5.554, "b": 25.159, "c": 5.585}, "sites": [["Sr", "4a", 0, 0, 0], ["Bi", "8b", 0.0064, 0.2003, 0.1081], ["Ta", "8b", 0.0004, 0.0833, 0.5016], ["O", "4a", 0, 0, 0.4866], ["O", "8b", 0.0113, 0.158, 0.477], ["O", "8b", 0.2385, 0.424, 0.7305], ["O", "8b", 0.2406, 0.0744, 0.7507], ["O", "8b", 0.2455, 0.2501, 0.8035]], "relaxed_in": "r²SCAN", "starting_structure": "a calculated one from the Alexandria database"}, "ground_state": {"method": "r²SCAN", "program": "dft", "energy_above_hull_meV_per_atom": 5, "magnetic_order": "none"}, "notes_on_the_results": {"notes": ["By Löwdin's projections, Bi's p orbital along the axis of Vzz holds 0.63 electrons, and the two across it 0.50 each on average. These counts move charge from anions to cations, so they compare only between sites with like neighbours, and to about 0.03 electron. In our tests an imbalance of under 0.2 electron followed the gradient poorly.", "Where the asymmetry is near 1, Vzz's sign and axis say little.", "The remaining notes are on the crystal's structure and ground state.", "The crystal lies 5 meV per atom above another structure of this formula, a measured one (COD 1525918) in space group Cmc2_1.", "Without spin–orbit coupling, a wide gap in r²SCAN of an oxide of Bi is typically within about 10% of the measured edge of absorption."]}, "run_times": {"this_property": ["r²SCAN single point with electric field gradients (28 atoms, 100 k-points, 800 eV cutoff): 52 s on 16 vCPUs (AMD EPYC).", "r²SCAN single point (28 atoms, 100 k-points): 15 s on 16 vCPUs (AMD EPYC).", "Together these used 18 vCPU-minutes."]}}